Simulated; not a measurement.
{"formula": "BaAg2SiSe2S2", "space_group": "C2", "property": "Bader charges", "method": {"name": "r²SCAN+rVV10, with Bader's analysis of the density", "program": "our DFT code", "known_error": "In our tests on over 100 crystals, our DFT code's and VASP's mean charges of an element differed by 0.01 e in the median, and by about 0.3 e at most, in perchlorates, where our DFT code's match a calculation with all the electrons."}, "notes": ["A Bader charge is not an oxidation state: in a salt it's usually smaller, and in an alloy it also counts how the atoms share the space.", "Our own script averages the atoms' charges, and gives any maximum of the density on a bond between two like atoms of a non-metal or metalloid to those atoms.", "The remaining notes are on the crystal's structure and ground state.", "r²SCAN+rVV10 puts Cu's and Ag's filled d levels too high, so such a compound's gap is typically 0.6 to 1.1 eV too narrow, and can close."], "values": {"mean_charges_e": {"Ag": 0.34, "Ba": 1.5, "Si": 2.48, "Se": -1.09, "S": -1.25}, "mean_basin_volumes_Å3": {"Ag": 21.6, "Ba": 26.4, "Si": 6.8, "Se": 30.8, "S": 27.8}}, "structure": {"cell": {"a": 10.512, "b": 7.022, "c": 6.848, "beta": 129.98}, "sites": [["Ag", "4c", 0.1968, 0, 0.2116], ["Ba", "2a", 0, 0.4939, 0], ["Si", "2b", 0, 0.017, 0.5], ["Se", "4c", 0.1518, 0.817, 0.8416], ["S", "4c", 0.1547, 0.1906, 0.4742]], "relaxed_in": "r²SCAN+rVV10", "starting_structure": "a calculated one from the Open Quantum Materials Database"}, "ground_state": {"method": "r²SCAN+rVV10", "program": "our DFT code", "energy_above_hull_meV_per_atom": 12, "magnetic_order": "none"}, "run_times": {"this_property": ["Our DFT code, r²SCAN+rVV10 single point with Bader charges (8 atoms, 192 k-points): 45 s on 4 vCPUs (AMD EPYC)."]}}